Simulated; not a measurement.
{"formula": "NaLi2TiBr6", "space_group": "P1", "property": "magnetic ground state among collinear orders", "method": {"name": "r²SCAN+U+rVV10 (U = 1.4 eV on Ti)", "program": "dft", "known_error": "On oxides and halides with a U in our tests, it told rightly whether a magnet has a net moment or is an antiferromagnet in 158 of 184, missed measured ordered moments by 0.3 μB on average, and gave an order to 10 of 11 that really have none. Its competing phases and elements may have used any of our builds. Put on one zero, their energies agreed within 0.13 meV per atom in nine of ten, but about one magnetic run in fifty ended in another state."}, "notes": ["The moments are spins alone, and a site's is that within a sphere whose radius is about 0.4 of its atom's shortest bond.", "In our tests on five chlorides and bromides, the gap in r²SCAN with a U was up to 1.5 eV too narrow.", "A U can give moments to a compound with one d electron that really has none, as it does the metal SrVO₃, and VO₂, whose ions really pair.", "With a U, an order of the d orbitals can distort a crystal far more than it really does."], "caution": "Some of these results are doubtful; see the notes after them.", "values": {"magnetic_order": "ferromagnetic", "kind_of_order_is_decided_in_this_method": false, "net_moment_μB_per_formula_unit": 1.0, "magnetisation_T": 0.047, "site_moments_μB": {"Ti": 0.89}, "list_of_orders": [{"order": "parallel spins", "energy_meV_per_magnetic_atom": 0}, {"order": "spins opposed in half of the Ti–Ti pairs at 6.76 Å, half at 7.39 Å and none at 7.41 Å", "energy_meV_per_magnetic_atom": 0.1}, {"order": "spins opposed in half of the Ti–Ti pairs at 6.76 Å, all at 7.39 Å and none at 7.41 Å", "energy_meV_per_magnetic_atom": 0.1}, {"order": "spins opposed in half of the Ti–Ti pairs at 6.76 Å, none at 7.39 Å and all at 7.41 Å", "energy_meV_per_magnetic_atom": 0.2}, {"order": "spins opposed in all of the Ti–Ti pairs at 6.76 Å, half at 7.39 Å and none at 7.41 Å", "energy_meV_per_magnetic_atom": 0.6}]}, "structure": {"cell": {"a": 6.75, "b": 6.764, "c": 7.385, "alpha": 90.24, "beta": 117.11, "gamma": 119.59}, "sites": [["Na", "1a", 0, 0, 0], ["Li", "1a", 0.6059, 0.3013, 0.9105], ["Li", "1a", 0.6259, 0.8168, 0.4377], ["Ti", "1a", 0.9842, 0.4923, 0.4726], ["Br", "1a", 0.1258, 0.2427, 0.6976], ["Br", "1a", 0.1307, 0.4326, 0.2195], ["Br", "1a", 0.4598, 0.8889, 0.6972], ["Br", "1a", 0.5214, 0.0933, 0.2178], ["Br", "1a", 0.7908, 0.6993, 0.2188], ["Br", "1a", 0.8144, 0.5726, 0.6988]], "relaxed_in": "r²SCAN+U+rVV10 (U = 1.4 eV on Ti)", "starting_structure": "a calculated one from the Alexandria database"}, "ground_state": {"method": "r²SCAN+U+rVV10", "program": "dft", "energy_above_hull_meV_per_atom": 25}, "notes_on_the_results": {"notes": ["By their coarse meshes of k-points, the list's energies can be several meV off.", "The lowest orders that were compared lie within 1 meV per magnetic atom of each other, so in this method the crystal would order only below about 10 K, if at all, unless other pairs of spins couple more strongly.", "The crystal's structure is within 0.1 Å of space group R3.", "The crystal's relaxation began in space group R3 with 10 atoms in the primitive cell, and didn't keep that symmetry.", "The magnetic order is undecided, since the lowest states are too close to rank with confidence. One of them has opposed spins and no net moment, and the values are for another.", "This is the lowest state found from nine collinear starts. The list's distances and energies, per Ti, are from rougher runs with fewer k-points, on the structure relaxed from parallel spins. With the full k-points, and relaxed only where that promised a gain, the best other state lies 0.1 meV per Ti higher. The gap depends on the order: in r²SCAN+U+rVV10 and on the same k-points, another state, with opposed spins and no net moment, has a gap that is 0.15 eV wider. The list leaves out further states, from +0.3 up.", "The electrons with a U may settle in several states, and this is the lowest that a search found in this cell. The orbitals with a U have less symmetry than the starting structure, and the atoms were free to follow. A run that starts from free atoms' orbitals, with high parallel spins, ends instead in another insulating state. That lies 4 meV per atom above the lowest state that a search of the orbitals finds, with both on a starting guess that a learned potential had relaxed and DFT hadn't."]}}